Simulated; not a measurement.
{"formula": "TlBiSeS", "space_group": "R3m", "property": "refractive index and optical absorption", "method": {"name": "r²SCAN with spin–orbit coupling, by independent particles, with the shift that would give HSE06's gap without the coupling, and without excitons, local fields or phonons", "program": "dft"}, "notes": ["Optical spectrum by independent particles, in the DFT code with r²SCAN and spin–orbit coupling, on the structure that r²SCAN+rVV10 relaxed, without excitons, local fields or phonons. Each transition is smeared by 0.1 eV, which limits how well an onset is placed.", "The remaining notes are on the crystal's structure and ground state.", "Without spin–orbit coupling, the gap in r²SCAN+rVV10 of a compound of Pb, Bi or Po can be far wider than the real one, as it is in PbTe and Bi₂Te₃.", "With spin–orbit coupling a gap in r²SCAN+rVV10 is usually too narrow, so it needn't be nearer the real one than the gap without."], "caution": "Some of these results are doubtful; see the notes after them.", "values": {"refractive_index_at_589_nm": null, "onset_of_direct_absorption_at_1_per_μm_eV": null}, "structure": {"cell": {"a": 4.171, "c": 22.383}, "sites": [["Tl", "3a", 0, 0, 0], ["Bi", "3a", 0, 0, 0.4926], ["Se", "3a", 0, 0, 0.2341], ["S", "3a", 0, 0, 0.7569]], "relaxed_in": "r²SCAN+rVV10", "starting_structure": "a calculated one from the Open Quantum Materials Database"}, "ground_state": {"method": "r²SCAN+rVV10", "program": "dft", "energy_above_hull_meV_per_atom": 3, "magnetic_order": "none"}, "notes_on_the_results": {"notes": ["Since the unshifted direct gap with the coupling is so narrow, none of the figures in these notes is given as a value.", "Every transition is moved up by 0.15 eV, which without the coupling would make the least direct gap 0.67 eV, as in HSE06. The coupling narrows r²SCAN's least direct gap by 0.52 eV, to 0.01 eV, which the shift makes 0.16 eV. It narrows r²SCAN's band gap by 0.52 eV, and the same change turns the 0.67 eV in HSE06 into 0.16 eV.", "Averaged over polarisations, absorption reaches 1 per μm (10⁴ cm⁻¹) at 0.45 eV, which is 0.29 eV above the band gap of 0.16 eV, and 10 per μm at 1.20 eV. At 589 nm (2.10 eV) it is 37 per μm.", "Some polarisation reaches 1 per μm at 0.41 eV, and at 0.56 eV all of them do, a spread of 0.16 eV. By axis, it is first reached at 0.41 eV across c and 0.56 eV along c.", "Up to 7 eV, the mean ε₂, smoothed by 0.1 eV, has peaks of 24 at 2.7 eV and 23 at 3.3 eV.", "With the ions held, the mean permittivity is 20.35 in the static limit, for a long-wave index of 4.51 and a birefringence of 0.161. At 589 nm the mean refractive index is 4.77 (4.79 across c and 4.72 along c), with a birefringence of 0.075. That photon's energy lies above the direct gap, so the index there is the real part of a complex one, and can change fast with the wavelength. The mean index doesn't rise from 656 nm to 486, where it is 4.74 and 4.45, so it has no Abbe number.", "Sunlight (AM1.5G) offers 69.0 mA/cm² above the band gap of 0.16 eV, of which a film 500 nm thick on a mirror, with no reflection at its front, absorbs 66.0. With only the radiative loss of a perfect absorber with that gap, the film's efficiency would be 0.6%.", "Without the coupling, by the same functional and shift, absorption would reach 1 per μm at 1.11 eV, which is 0.44 eV above its band gap of 0.67 eV; the spread between polarisations would be 0.14 eV; at 589 nm the absorption would be 16 per μm and the index 4.80; the film's efficiency would be 17.0%.", "The shift exceeds the unshifted direct gap with the coupling, so the strength of the absorption near the edge is uncertain. The coupling could be strong enough here to have inverted the bands, which this crystal's symmetry wouldn't show. If it has, this isn't an ordinary insulator's spectrum. With the coupling the unshifted direct gap is under 0.15 eV. In this sum one k-point at so narrow a gap stands for its whole cell of the mesh, or is missed, so the absorption near the edge and the permittivity can be out several times over."], "on_the_method": {"known_error": "Our tests don't cover a spectrum that fails its checks."}}, "run_times": {"this_property": ["r²SCAN single point, 2 runs (4 atoms): 6 s (100 k-points) and 8 s (392 k-points) on 4 vCPUs (AMD EPYC).", "r²SCAN single point with band energies, 2 runs (4 atoms, 242 k-points): 9 s (bands at 14 k-points) and 14 s (bands at 150 k-points) on 4 vCPUs (AMD EPYC).", "HSE06 single point with band energies (4 atoms, 196 k-points, bands at 1 k-point): 19 s on 16 vCPUs (AMD EPYC).", "r²SCAN+SOC single point with band energies (4 atoms, 196 k-points, with a search for the band edges over many further k-points): 18 s on 16 vCPUs (AMD EPYC).", "r²SCAN+SOC ground state and band symmetries (4 atoms, 6×6×6 k-mesh): 17 s on 16 vCPUs (AMD EPYC).", "r²SCAN+SOC single point with independent-particle optics (4 atoms, 392 k-points, 25,088-point k-mesh for the optics, 92 bands): 6.1 min on 16 vCPUs (AMD EPYC).", "r²SCAN single point with independent-particle optics (4 atoms, 392 k-points, 25,088-point k-mesh for the optics, 46 bands): 95 s on 16 vCPUs (AMD EPYC).", "r²SCAN single point with independent-particle optics (4 atoms, 338 k-points, 169-point k-mesh for the optics, 46 bands, k·p interpolation between the k-points): 22 s on 4 vCPUs (AMD EPYC).", "Together these used 2.3 vCPU-hours."]}}